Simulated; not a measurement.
{"material": "amorphous Al₀.₆Dy₀.₄O₁.₅ on 4H-SiC", "family": "amorphous insulators on GaN and silicon carbide", "design": {"channel": "4H-SiC", "host": "Al", "guest": "Dy", "share": 0.4, "nitrogen": 0}, "what": "one periodic stack of amorphous Al₀.₆Dy₀.₄O₁.₅ and 4H-SiC(0001), with two interfaces", "formula": "Al24Dy16C120H24O72Si120", "method": "Quenched from the melt with the learned potential PET-MAD, and partly relaxed in r²SCAN (our DFT code) with the channel's inner planes held. The barriers use this stack's line-up, HSE06 edges for the channel, and dielectric-dependent PBE0 edges for the vibrating glass. The channel is two mirrored halves, whose backs are capped with hydrogen and face each other across a gap.", "check_against_measurements": {"summary": "Barriers for holes were compared with 18 photoemission values from three groups, mostly of simple oxides on GaN. A change of insulator within one group's values was 0.63 eV off, against 1.03 eV for predicting no change, but among the metal oxides alone it was hardly better than predicting no change. Barriers for electrons failed the same check (1.6 eV off, no better than no change), and oxynitrides, the interface's own dipole and the other properties are unchecked.", "properties": {"barrier for holes": {"bar": "missed, with an error in a change of 0.63 eV, where 0.5 was allowed and predicting no change gives 1.03", "least_change_taken_as_resolved": "0.65 eV"}}, "failed": {"barrier for electrons": "an error in a change of 1.63 eV, against a bar of 0.50 and 1.60 for predicting no change"}}, "known_limit": "Against 12 measured cases on GaN and SiC, ten of this method's conduction edges were within about 0.8 eV, as often high as low. MgO's was about 3 eV too low, and that of an oxide of Al and Ti 1.5 eV too high. So a change in the barrier for electrons between insulators was no better than predicting none. Where our DFT code holds a lanthanide's 4f shell in the core, it uses pslibrary's PAW files with an added f projector. That projector was set by agreement with VASP, so a repeat in VASP isn't wholly independent.", "caveats": ["The learned potential treated Dy as Y. DFT has Dy with its 4f shell in the core, so the edges leave out any 4f levels.", "By our own rule, a cell is partly crystallised if its cations' strongest Bragg peak is over half a perfect crystal's. Glassy ones have 0.15 to 0.4 of it, and some lie between.", "The hybrid's gaps of these glasses can miss those of real films by about 2 eV either way. Silica's is 9.9 eV against a measured 8.9 (Afanas'ev and Stesmans, 2000), and MgO's barriers on GaN are 2.3 eV for holes and 0.1 for electrons, against a measured 1.2 and 2.8 (Supardan and colleagues, 2019)."], "against_photoemission": "This very pair wasn't compared. In the check's Al₂O₃ on 4H-SiC, the insulator's conduction edge over the channel's valence edge is 0.82 eV below one group's measured value, and the barrier for holes is 0.71 eV above one group's measured value. This design may miss by another amount.", "quench_ps": 13.8, "partly_crystallised": false, "strongest_bragg_peak_of_the_cations": 0.194, "barriers_ev": {"electrons": 0.877, "holes": 2.512}, "r2scan_gap_at_one_k_point_ev": 2.651, "largest_force_left_ev_angstrom": 0.084, "structure_from_learned_potential": {"lattice_angstrom": [[9.228, 5.328, 0.0], [-9.228, 5.328, 0.0], [0.0, 0.0, 44.523]], "sites_fractional": [["Si", 0.0006, 0.5016, 0.6147], ["Si", 0.1666, 0.8398, 0.6142], ["Si", 0.996, 0.998, 0.6144], ["Si", 0.16, 0.3299, 0.6158], ["Si", 0.3341, 0.6709, 0.6136], ["Si", 0.329, 0.1707, 0.616], ["Si", 0.4989, 0.5046, 0.6171], ["Si", 0.6665, 0.8373, 0.6158], ["Si", 0.5007, 0.0106, 0.6172], ["Si", 0.6684, 0.3362, 0.6154], ["Si", 0.8314, 0.668, 0.6144], ["Si", 0.8322, 0.1704, 0.6157], ["C", 0.1666, 0.6707, 0.6015], ["C", 0.3336, 0.005, 0.6016], ["C", 0.1622, 0.1669, 0.6011], ["C", 0.3299, 0.499, 0.6022], ["C", 0.5012, 0.8404, 0.6019], ["C", 0.5, 0.3378, 0.6028], ["C", 0.6649, 0.6695, 0.6016], ["C", 0.8312, 0.0032, 0.6019], ["C", 0.6673, 0.1698, 0.6012], ["C", 0.8341, 0.5027, 0.6012], ["C", 0.9984, 0.8336, 0.6002], ["C", 0.998, 0.3342, 0.601], ["Si", 0.1665, 0.6674, 0.5587], ["Si", 0.3338, 0.001, 0.5591], ["Si", 0.1659, 0.1668, 0.5589], ["Si", 0.3327, 0.4991, 0.5592], ["Si", 0.5007, 0.8353, 0.5592], ["Si", 0.5, 0.3344, 0.5596], ["Si", 0.666, 0.6669, 0.5591], ["Si", 0.8326, 0.0006, 0.559], ["Si", 0.6667, 0.1668, 0.559], ["Si", 0.8333, 0.5003, 0.5588], ["Si", 0.9998, 0.8333, 0.5584], ["Si", 0.9994, 0.333, 0.5587], ["C", 0.1667, 0.5, 0.5449], ["C", 0.3333, 0.8333, 0.5449], ["C", 0.1667, 1.0, 0.5449], ["C", 0.3333, 0.3333, 0.5449], ["C", 0.5, 0.6667, 0.5449], ["C", 0.5, 0.1667, 0.5449], ["C", 0.6667, 0.5, 0.5449], ["C", 0.8333, 0.8333, 0.5449], ["C", 0.6667, 1.0, 0.5449], ["C", 0.8333, 0.3333, 0.5449], ["C", 0.0, 0.6667, 0.5449], ["C", 0.0, 0.1667, 0.5449], ["Si", 0.1667, 0.5, 0.5024], ["Si", 0.3333, 0.8333, 0.5024], ["Si", 0.1667, 1.0, 0.5024], ["Si", 0.3333, 0.3333, 0.5024], ["Si", 0.5, 0.6667, 0.5024], ["Si", 0.5, 0.1667, 0.5024], ["Si", 0.6667, 0.5, 0.5024], ["Si", 0.8333, 0.8333, 0.5024], ["Si", 0.6667, 1.0, 0.5024], ["Si", 0.8333, 0.3333, 0.5024], ["Si", 0.0, 0.6667, 0.5024], ["Si", 0.0, 0.1667, 0.5024], ["C", 0.1667, 0.6667, 0.4882], ["C", 0.3333, 0.0, 0.4882], ["C", 0.1667, 0.1667, 0.4882], ["C", 0.3333, 0.5, 0.4882], ["C", 0.5, 0.8333, 0.4882], ["C", 0.5, 0.3333, 0.4882], ["C", 0.6667, 0.6667, 0.4882], ["C", 0.8333, 0.0, 0.4882], ["C", 0.6667, 0.1667, 0.4882], ["C", 0.8333, 0.5, 0.4882], ["C", 0.0, 0.8333, 0.4882], ["C", 0.0, 0.3333, 0.4882], ["Si", 0.1667, 0.6667, 0.4458], ["Si", 0.3333, 0.0, 0.4458], ["Si", 0.1667, 0.1667, 0.4458], ["Si", 0.3333, 0.5, 0.4458], ["Si", 0.5, 0.8333, 0.4458], ["Si", 0.5, 0.3333, 0.4458], ["Si", 0.6667, 0.6667, 0.4458], ["Si", 0.8333, 0.0, 0.4458], ["Si", 0.6667, 0.1667, 0.4458], ["Si", 0.8333, 0.5, 0.4458], ["Si", 0.0, 0.8333, 0.4458], ["Si", 0.0, 0.3333, 0.4458], ["C", 1.0, 0.5, 0.4318], ["C", 0.1667, 0.8333, 0.4318], ["C", 0.0, 0.0, 0.4318], ["C", 0.1667, 0.3333, 0.4318], ["C", 0.3333, 0.6667, 0.4318], ["C", 0.3333, 0.1667, 0.4318], ["C", 0.5, 0.5, 0.4318], ["C", 0.6667, 0.8333, 0.4318], ["C", 0.5, 1.0, 0.4318], ["C", 0.6667, 0.3333, 0.4318], ["C", 0.8333, 0.6667, 0.4318], ["C", 0.8333, 0.1667, 0.4318], ["Si", 1.0, 0.5, 0.3893], ["Si", 0.1667, 0.8333, 0.3893], ["Si", 0.0, 0.0, 0.3893], ["Si", 0.1667, 0.3333, 0.3893], ["Si", 0.3333, 0.6667, 0.3893], ["Si", 0.3333, 0.1667, 0.3893], ["Si", 0.5, 0.5, 0.3893], ["Si", 0.6667, 0.8333, 0.3893], ["Si", 0.5, 1.0, 0.3893], ["Si", 0.6667, 0.3333, 0.3893], ["Si", 0.8333, 0.6667, 0.3893], ["Si", 0.8333, 0.1667, 0.3893], ["C", 0.1667, 0.6667, 0.3751], ["C", 0.3333, 0.0, 0.3751], ["C", 0.1667, 0.1667, 0.3751], ["C", 0.3333, 0.5, 0.3751], ["C", 0.5, 0.8333, 0.3751], ["C", 0.5, 0.3333, 0.3751], ["C", 0.6667, 0.6667, 0.3751], ["C", 0.8333, 0.0, 0.3751], ["C", 0.6667, 0.1667, 0.3751], ["C", 0.8333, 0.5, 0.3751], ["C", 0.0, 0.8333, 0.3751], ["C", 0.0, 0.3333, 0.3751], ["H", 0.1667, 0.6667, 0.3511], ["H", 0.3333, 0.0, 0.3511], ["H", 0.1667, 0.1667, 0.3511], ["H", 0.3333, 0.5, 0.3511], ["H", 0.5, 0.8333, 0.3511], ["H", 0.5, 0.3333, 0.3511], ["H", 0.6667, 0.6667, 0.3511], ["H", 0.8333, 0.0, 0.3511], ["H", 0.6667, 0.1667, 0.3511], ["H", 0.8333, 0.5, 0.3511], ["H", 0.0, 0.8333, 0.3511], ["H", 0.0, 0.3333, 0.3511], ["Si", 0.0127, 0.5058, 0.0001], ["Si", 0.1675, 0.834, 0.0007], ["Si", 0.0008, 0.9958, 0.9984], ["Si", 0.1713, 0.3318, 0.9984], ["Si", 0.3379, 0.6718, 0.9995], ["Si", 0.3382, 0.1657, 0.0007], ["Si", 0.5013, 0.4993, 0.0019], ["Si", 0.6664, 0.8352, 0.9992], ["Si", 0.5033, 0.0001, 0.0008], ["Si", 0.6703, 0.3318, 0.9997], ["Si", 0.8345, 0.663, 0.9983], ["Si", 0.8397, 0.17, 0.9988], ["C", 0.1729, 0.6703, 0.0152], ["C", 0.3368, 0.0011, 0.0143], ["C", 0.1694, 0.1646, 0.0131], ["C", 0.3346, 0.5015, 0.0136], ["C", 0.5026, 0.835, 0.0145], ["C", 0.5041, 0.3332, 0.0145], ["C", 0.6692, 0.6678, 0.0132], ["C", 0.8357, 0.0006, 0.0128], ["C", 0.6705, 0.167, 0.0139], ["C", 0.8381, 0.4983, 0.0129], ["C", 0.9986, 0.8304, 0.0138], ["C", 0.0067, 0.3352, 0.0132], ["Si", 0.1677, 0.6671, 0.0569], ["Si", 0.3338, 0.0003, 0.0568], ["Si", 0.1669, 0.1661, 0.0561], ["Si", 0.3329, 0.5003, 0.0563], ["Si", 0.5003, 0.8336, 0.0567], ["Si", 0.5007, 0.3331, 0.0569], ["Si", 0.6676, 0.6674, 0.0562], ["Si", 0.8337, 0.0001, 0.0558], ["Si", 0.6676, 0.1668, 0.0564], ["Si", 0.8343, 0.4998, 0.056], ["Si", 0.9992, 0.8326, 0.0562], ["Si", 0.0014, 0.3337, 0.056], ["C", 0.1667, 0.5, 0.0706], ["C", 0.3333, 0.8333, 0.0706], ["C", 0.1667, 1.0, 0.0706], ["C", 0.3333, 0.3333, 0.0706], ["C", 0.5, 0.6667, 0.0706], ["C", 0.5, 0.1667, 0.0706], ["C", 0.6667, 0.5, 0.0706], ["C", 0.8333, 0.8333, 0.0706], ["C", 0.6667, 1.0, 0.0706], ["C", 0.8333, 0.3333, 0.0706], ["C", 0.0, 0.6667, 0.0706], ["C", 0.0, 0.1667, 0.0706], ["Si", 0.1667, 0.5, 0.1131], ["Si", 0.3333, 0.8333, 0.1131], ["Si", 0.1667, 1.0, 0.1131], ["Si", 0.3333, 0.3333, 0.1131], ["Si", 0.5, 0.6667, 0.1131], ["Si", 0.5, 0.1667, 0.1131], ["Si", 0.6667, 0.5, 0.1131], ["Si", 0.8333, 0.8333, 0.1131], ["Si", 0.6667, 1.0, 0.1131], ["Si", 0.8333, 0.3333, 0.1131], ["Si", 0.0, 0.6667, 0.1131], ["Si", 0.0, 0.1667, 0.1131], ["C", 0.1667, 0.6667, 0.1273], ["C", 0.3333, 0.0, 0.1273], ["C", 0.1667, 0.1667, 0.1273], ["C", 0.3333, 0.5, 0.1273], ["C", 0.5, 0.8333, 0.1273], ["C", 0.5, 0.3333, 0.1273], ["C", 0.6667, 0.6667, 0.1273], ["C", 0.8333, 0.0, 0.1273], ["C", 0.6667, 0.1667, 0.1273], ["C", 0.8333, 0.5, 0.1273], ["C", 0.0, 0.8333, 0.1273], ["C", 0.0, 0.3333, 0.1273], ["Si", 0.1667, 0.6667, 0.1697], ["Si", 0.3333, 0.0, 0.1697], ["Si", 0.1667, 0.1667, 0.1697], ["Si", 0.3333, 0.5, 0.1697], ["Si", 0.5, 0.8333, 0.1697], ["Si", 0.5, 0.3333, 0.1697], ["Si", 0.6667, 0.6667, 0.1697], ["Si", 0.8333, 0.0, 0.1697], ["Si", 0.6667, 0.1667, 0.1697], ["Si", 0.8333, 0.5, 0.1697], ["Si", 0.0, 0.8333, 0.1697], ["Si", 0.0, 0.3333, 0.1697], ["C", 1.0, 0.5, 0.1837], ["C", 0.1667, 0.8333, 0.1837], ["C", 0.0, 0.0, 0.1837], ["C", 0.1667, 0.3333, 0.1837], ["C", 0.3333, 0.6667, 0.1837], ["C", 0.3333, 0.1667, 0.1837], ["C", 0.5, 0.5, 0.1837], ["C", 0.6667, 0.8333, 0.1837], ["C", 0.5, 1.0, 0.1837], ["C", 0.6667, 0.3333, 0.1837], ["C", 0.8333, 0.6667, 0.1837], ["C", 0.8333, 0.1667, 0.1837], ["Si", 1.0, 0.5, 0.2262], ["Si", 0.1667, 0.8333, 0.2262], ["Si", 0.0, 0.0, 0.2262], ["Si", 0.1667, 0.3333, 0.2262], ["Si", 0.3333, 0.6667, 0.2262], ["Si", 0.3333, 0.1667, 0.2262], ["Si", 0.5, 0.5, 0.2262], ["Si", 0.6667, 0.8333, 0.2262], ["Si", 0.5, 1.0, 0.2262], ["Si", 0.6667, 0.3333, 0.2262], ["Si", 0.8333, 0.6667, 0.2262], ["Si", 0.8333, 0.1667, 0.2262], ["C", 0.1667, 0.6667, 0.2404], ["C", 0.3333, 0.0, 0.2404], ["C", 0.1667, 0.1667, 0.2404], ["C", 0.3333, 0.5, 0.2404], ["C", 0.5, 0.8333, 0.2404], ["C", 0.5, 0.3333, 0.2404], ["C", 0.6667, 0.6667, 0.2404], ["C", 0.8333, 0.0, 0.2404], ["C", 0.6667, 0.1667, 0.2404], ["C", 0.8333, 0.5, 0.2404], ["C", 0.0, 0.8333, 0.2404], ["C", 0.0, 0.3333, 0.2404], ["H", 0.1667, 0.6667, 0.2644], ["H", 0.3333, 0.0, 0.2644], ["H", 0.1667, 0.1667, 0.2644], ["H", 0.3333, 0.5, 0.2644], ["H", 0.5, 0.8333, 0.2644], ["H", 0.5, 0.3333, 0.2644], ["H", 0.6667, 0.6667, 0.2644], ["H", 0.8333, 0.0, 0.2644], ["H", 0.6667, 0.1667, 0.2644], ["H", 0.8333, 0.5, 0.2644], ["H", 0.0, 0.8333, 0.2644], ["H", 0.0, 0.3333, 0.2644], ["O", 0.3416, 0.6933, 0.9624], ["O", 0.2714, 0.3451, 0.763], ["Dy", 0.6395, 0.6511, 0.9338], ["Al", 0.9833, 0.3483, 0.6766], ["O", 0.0684, 0.4408, 0.7596], ["O", 0.0097, 0.1442, 0.7777], ["Dy", 0.7203, 0.96, 0.7779], ["Dy", 0.7734, 0.4991, 0.6904], ["Al", 0.1983, 0.845, 0.8965], ["Al", 0.4514, 0.6192, 0.8004], ["Al", 0.3442, 0.3309, 0.947], ["O", 0.0687, 0.2312, 0.85], ["Dy", 0.3459, 0.0824, 0.6905], ["O", 0.4655, 0.7163, 0.7057], ["O", 0.0416, 0.5316, 0.9635], ["O", 0.6425, 0.8278, 0.9626], ["O", 0.8173, 0.6409, 0.9618], ["O", 0.067, 0.6727, 0.9124], ["O", 0.1689, 0.8327, 0.9648], ["O", 0.3389, 0.8435, 0.9181], ["O", 0.5387, 0.7464, 0.908], ["Al", 0.8454, 0.1547, 0.9249], ["O", 0.3127, 0.1749, 0.6516], ["O", 0.9521, 0.0856, 0.9073], ["Al", 0.0273, 0.9918, 0.7896], ["Al", 0.3713, 0.285, 0.7441], ["Al", 0.7283, 0.7343, 0.8205], ["O", 0.9997, 0.9867, 0.9623], ["O", 0.3293, 0.8772, 0.7082], ["O", 0.6696, 0.3253, 0.8533], ["O", 0.1729, 0.4742, 0.6974], ["O", 0.8399, 0.3386, 0.698], ["O", 0.1905, 0.3248, 0.9617], ["Al", 0.4962, 0.8904, 0.7176], ["Dy", 0.8761, 0.2921, 0.856], ["Al", 0.6713, 0.1842, 0.6774], ["O", 0.4998, 0.5292, 0.654], ["O", 0.3472, 0.6801, 0.6504], ["O", 0.552, 0.3738, 0.7598], ["Al", 0.8259, 0.6755, 0.879], ["Dy", 0.1862, 0.683, 0.683], ["Al", 0.6494, 0.5665, 0.7619], ["O", 0.7037, 0.5103, 0.8999], ["O", 0.6587, 0.8319, 0.6535], ["O", 0.4046, 0.2414, 0.8576], ["O", 0.3894, 0.3503, 0.9091], ["O", 0.5673, 0.2331, 0.7033], ["O", 0.0504, 0.8932, 0.7608], ["Dy", 0.1969, 0.1865, 0.8797], ["Dy", 0.713, 0.9038, 0.88], ["O", 0.1443, 0.9797, 0.9036], ["O", 0.5888, 0.7809, 0.8139], ["Al", 0.9756, 0.2512, 0.7497], ["O", 0.8362, 0.6714, 0.6515], ["O", 0.0114, 0.2162, 0.7087], ["O", 0.5218, 0.182, 0.9061], ["O", 0.8354, 0.1794, 0.654], ["Dy", 0.2847, 0.943, 0.776], ["Dy", 0.838, 0.9955, 0.6897], ["O", 0.9769, 0.9696, 0.6504], ["Al", 0.1033, 0.5611, 0.7926], ["O", 0.6606, 0.3165, 0.9619], ["O", 0.1304, 0.3112, 0.653], ["O", 0.159, 0.9929, 0.8141], ["Dy", 0.1636, 0.3365, 0.8087], ["Dy", 0.3062, 0.5406, 0.7414], ["Al", 0.4973, 0.6818, 0.6687], ["O", 0.0215, 0.4318, 0.8201], ["O", 0.0128, 0.4959, 0.6514], ["O", 0.6668, 0.0183, 0.9159], ["Dy", 0.6028, 0.187, 0.7502], ["Dy", 0.5381, 0.3532, 0.8168], ["O", 0.7058, 0.5847, 0.7996], ["O", 0.4834, 0.127, 0.8011], ["O", 0.3622, 0.1801, 0.9621], ["O", 0.5225, 0.6254, 0.7631], ["Al", 0.9901, 0.9544, 0.9245], ["O", 0.4009, 0.4572, 0.8193], ["O", 0.8836, 0.3149, 0.9049], ["O", 0.1593, 0.8452, 0.6517], ["O", 0.7758, 0.6333, 0.733], ["O", 0.685, 0.3363, 0.6516], ["O", 0.2674, 0.8869, 0.8587], ["O", 0.9935, 0.9173, 0.7016], ["O", 0.3378, 0.3199, 0.7071], ["Al", 0.1935, 0.7062, 0.9443], ["O", 0.5036, 0.9358, 0.7565], ["O", 0.344, 0.1103, 0.7426], ["O", 0.7963, 0.9036, 0.7379], ["O", 0.7947, 0.1822, 0.7606], ["Al", 0.5106, 0.8626, 0.9346], ["O", 0.8437, 0.8007, 0.9077], ["Dy", 0.8658, 0.4807, 0.9317], ["Al", 0.118, 0.8253, 0.8334], ["Al", 0.5105, 0.1573, 0.9447], ["O", 0.8509, 0.187, 0.9628], ["O", 0.8596, 0.8964, 0.8061], ["Al", 0.5424, 0.3378, 0.8874], ["O", 0.6997, 0.0674, 0.8501], ["O", 0.5048, 0.0058, 0.9631], ["O", 0.9919, 0.6782, 0.6954], ["O", 0.4893, 0.4824, 0.9647], ["O", 0.1304, 0.7333, 0.8006], ["O", 0.2879, 0.6044, 0.7896], ["O", 0.5107, 0.0433, 0.6535], ["Al", 0.1931, 0.3165, 0.69], ["Al", 0.9932, 0.8176, 0.6702], ["O", 0.6534, 0.0343, 0.7019], ["Dy", 0.5003, 0.0792, 0.855], ["Al", 0.9105, 0.8236, 0.7346], ["O", 0.9684, 0.7232, 0.8551], ["O", 0.7035, 0.7027, 0.8581]]}, "structure_after_r2scan": {"lattice_angstrom": [[9.228, 5.328, 0.0], [-9.228, 5.328, 0.0], [0.0, 0.0, 44.523]], "sites_fractional": [["Si", 0.999, 0.4992, 0.6148], ["Si", 0.1655, 0.8377, 0.6146], ["Si", 0.9955, 0.9962, 0.6149], ["Si", 0.1584, 0.3275, 0.6158], ["Si", 0.3329, 0.669, 0.6137], ["Si", 0.328, 0.1688, 0.6161], ["Si", 0.4974, 0.5023, 0.6173], ["Si", 0.665, 0.8347, 0.6159], ["Si", 0.4992, 0.0082, 0.6172], ["Si", 0.6669, 0.334, 0.6156], ["Si", 0.83, 0.6657, 0.6146], ["Si", 0.8303, 0.1677, 0.6155], ["C", 0.1653, 0.6688, 0.6017], ["C", 0.3322, 0.0028, 0.6017], ["C", 0.1614, 0.1652, 0.6012], ["C", 0.3284, 0.4972, 0.6023], ["C", 0.5, 0.8384, 0.602], ["C", 0.4991, 0.336, 0.6029], ["C", 0.6639, 0.6676, 0.6017], ["C", 0.8304, 0.0011, 0.6021], ["C", 0.6659, 0.1678, 0.6012], ["C", 0.8328, 0.5008, 0.6013], ["C", 0.9974, 0.8319, 0.6005], ["C", 0.9967, 0.3322, 0.6011], ["Si", 0.1663, 0.6671, 0.5589], ["Si", 0.3335, 0.0005, 0.5592], ["Si", 0.1656, 0.1663, 0.559], ["Si", 0.3323, 0.4986, 0.5593], ["Si", 0.5005, 0.8351, 0.5593], ["Si", 0.4999, 0.3341, 0.5597], ["Si", 0.6659, 0.6666, 0.5592], ["Si", 0.8325, 0.0001, 0.5592], ["Si", 0.6664, 0.1665, 0.559], ["Si", 0.8332, 0.5, 0.5589], ["Si", 0.9997, 0.833, 0.5586], ["Si", 0.9991, 0.3326, 0.5588], ["C", 0.1667, 0.5, 0.5449], ["C", 0.3333, 0.8333, 0.5449], ["C", 0.1667, 1.0, 0.5449], ["C", 0.3333, 0.3333, 0.5449], ["C", 0.5, 0.6667, 0.5449], ["C", 0.5, 0.1667, 0.5449], ["C", 0.6667, 0.5, 0.5449], ["C", 0.8333, 0.8333, 0.5449], ["C", 0.6667, 1.0, 0.5449], ["C", 0.8333, 0.3333, 0.5449], ["C", 0.0, 0.6667, 0.5449], ["C", 0.0, 0.1667, 0.5449], ["Si", 0.1667, 0.5, 0.5024], ["Si", 0.3333, 0.8333, 0.5024], ["Si", 0.1667, 1.0, 0.5024], ["Si", 0.3333, 0.3333, 0.5024], ["Si", 0.5, 0.6667, 0.5024], ["Si", 0.5, 0.1667, 0.5024], ["Si", 0.6667, 0.5, 0.5024], ["Si", 0.8333, 0.8333, 0.5024], ["Si", 0.6667, 1.0, 0.5024], ["Si", 0.8333, 0.3333, 0.5024], ["Si", 0.0, 0.6667, 0.5024], ["Si", 0.0, 0.1667, 0.5024], ["C", 0.1667, 0.6667, 0.4882], ["C", 0.3333, 0.0, 0.4882], ["C", 0.1667, 0.1667, 0.4882], ["C", 0.3333, 0.5, 0.4882], ["C", 0.5, 0.8333, 0.4882], ["C", 0.5, 0.3333, 0.4882], ["C", 0.6667, 0.6667, 0.4882], ["C", 0.8333, 0.0, 0.4882], ["C", 0.6667, 0.1667, 0.4882], ["C", 0.8333, 0.5, 0.4882], ["C", 0.0, 0.8333, 0.4882], ["C", 0.0, 0.3333, 0.4882], ["Si", 0.1667, 0.6667, 0.4458], ["Si", 0.3333, 0.0, 0.4458], ["Si", 0.1667, 0.1667, 0.4458], ["Si", 0.3333, 0.5, 0.4458], ["Si", 0.5, 0.8333, 0.4458], ["Si", 0.5, 0.3333, 0.4458], ["Si", 0.6667, 0.6667, 0.4458], ["Si", 0.8333, 0.0, 0.4458], ["Si", 0.6667, 0.1667, 0.4458], ["Si", 0.8333, 0.5, 0.4458], ["Si", 0.0, 0.8333, 0.4458], ["Si", 0.0, 0.3333, 0.4458], ["C", 1.0, 0.5, 0.4318], ["C", 0.1667, 0.8333, 0.4318], ["C", 0.0, 0.0, 0.4318], ["C", 0.1667, 0.3333, 0.4318], ["C", 0.3333, 0.6667, 0.4318], ["C", 0.3333, 0.1667, 0.4318], ["C", 0.5, 0.5, 0.4318], ["C", 0.6667, 0.8333, 0.4318], ["C", 0.5, 1.0, 0.4318], ["C", 0.6667, 0.3333, 0.4318], ["C", 0.8333, 0.6667, 0.4318], ["C", 0.8333, 0.1667, 0.4318], ["Si", 1.0, 0.5, 0.3893], ["Si", 0.1667, 0.8333, 0.3893], ["Si", 0.0, 0.0, 0.3893], ["Si", 0.1667, 0.3333, 0.3893], ["Si", 0.3333, 0.6667, 0.3893], ["Si", 0.3333, 0.1667, 0.3893], ["Si", 0.5, 0.5, 0.3893], ["Si", 0.6667, 0.8333, 0.3893], ["Si", 0.5, 1.0, 0.3893], ["Si", 0.6667, 0.3333, 0.3893], ["Si", 0.8333, 0.6667, 0.3893], ["Si", 0.8333, 0.1667, 0.3893], ["C", 0.1667, 0.6667, 0.3751], ["C", 0.3333, 0.0, 0.3751], ["C", 0.1667, 0.1667, 0.3751], ["C", 0.3333, 0.5, 0.3751], ["C", 0.5, 0.8333, 0.3751], ["C", 0.5, 0.3333, 0.3751], ["C", 0.6667, 0.6667, 0.3751], ["C", 0.8333, 0.0, 0.3751], ["C", 0.6667, 0.1667, 0.3751], ["C", 0.8333, 0.5, 0.3751], ["C", 0.0, 0.8333, 0.3751], ["C", 0.0, 0.3333, 0.3751], ["H", 0.1667, 0.6667, 0.3511], ["H", 0.3333, 0.0, 0.3511], ["H", 0.1667, 0.1667, 0.3511], ["H", 0.3333, 0.5, 0.3511], ["H", 0.5, 0.8333, 0.3511], ["H", 0.5, 0.3333, 0.3511], ["H", 0.6667, 0.6667, 0.3511], ["H", 0.8333, 0.0, 0.3511], ["H", 0.6667, 0.1667, 0.3511], ["H", 0.8333, 0.5, 0.3511], ["H", 0.0, 0.8333, 0.3511], ["H", 0.0, 0.3333, 0.3511], ["Si", 0.0109, 0.5041, 0.0004], ["Si", 0.1661, 0.8327, 0.0008], ["Si", 0.9991, 0.9943, 0.9985], ["Si", 0.1699, 0.3303, 0.9985], ["Si", 0.3363, 0.6702, 0.9999], ["Si", 0.3366, 0.1642, 0.001], ["Si", 0.4998, 0.4977, 0.0021], ["Si", 0.6646, 0.8329, 0.9993], ["Si", 0.5019, 0.9983, 0.0011], ["Si", 0.6685, 0.33, 1.0], ["Si", 0.8329, 0.6616, 0.9984], ["Si", 0.8379, 0.1684, 0.999], ["C", 0.1713, 0.6688, 0.0153], ["C", 0.3355, 0.9996, 0.0144], ["C", 0.1678, 0.1629, 0.0131], ["C", 0.3335, 0.5004, 0.0137], ["C", 0.5014, 0.8335, 0.0146], ["C", 0.5027, 0.3319, 0.0147], ["C", 0.668, 0.6662, 0.0134], ["C", 0.8343, 0.9992, 0.0128], ["C", 0.6692, 0.1654, 0.0141], ["C", 0.8367, 0.497, 0.0129], ["C", 0.9977, 0.8295, 0.0139], ["C", 0.0052, 0.3337, 0.0132], ["Si", 0.1675, 0.6669, 0.0569], ["Si", 0.3335, 1.0, 0.0567], ["Si", 0.1665, 0.1657, 0.0561], ["Si", 0.3326, 0.5002, 0.0563], ["Si", 0.5001, 0.8333, 0.0567], ["Si", 0.5006, 0.3328, 0.0569], ["Si", 0.6673, 0.6671, 0.0562], ["Si", 0.8333, 0.9997, 0.0558], ["Si", 0.6673, 0.1665, 0.0564], ["Si", 0.834, 0.4994, 0.056], ["Si", 0.9989, 0.8323, 0.0561], ["Si", 0.0013, 0.3334, 0.056], ["C", 0.1667, 0.5, 0.0706], ["C", 0.3333, 0.8333, 0.0706], ["C", 0.1667, 1.0, 0.0706], ["C", 0.3333, 0.3333, 0.0706], ["C", 0.5, 0.6667, 0.0706], ["C", 0.5, 0.1667, 0.0706], ["C", 0.6667, 0.5, 0.0706], ["C", 0.8333, 0.8333, 0.0706], ["C", 0.6667, 1.0, 0.0706], ["C", 0.8333, 0.3333, 0.0706], ["C", 0.0, 0.6667, 0.0706], ["C", 0.0, 0.1667, 0.0706], ["Si", 0.1667, 0.5, 0.1131], ["Si", 0.3333, 0.8333, 0.1131], ["Si", 0.1667, 1.0, 0.1131], ["Si", 0.3333, 0.3333, 0.1131], ["Si", 0.5, 0.6667, 0.1131], ["Si", 0.5, 0.1667, 0.1131], ["Si", 0.6667, 0.5, 0.1131], ["Si", 0.8333, 0.8333, 0.1131], ["Si", 0.6667, 1.0, 0.1131], ["Si", 0.8333, 0.3333, 0.1131], ["Si", 0.0, 0.6667, 0.1131], ["Si", 0.0, 0.1667, 0.1131], ["C", 0.1667, 0.6667, 0.1273], ["C", 0.3333, 0.0, 0.1273], ["C", 0.1667, 0.1667, 0.1273], ["C", 0.3333, 0.5, 0.1273], ["C", 0.5, 0.8333, 0.1273], ["C", 0.5, 0.3333, 0.1273], ["C", 0.6667, 0.6667, 0.1273], ["C", 0.8333, 0.0, 0.1273], ["C", 0.6667, 0.1667, 0.1273], ["C", 0.8333, 0.5, 0.1273], ["C", 0.0, 0.8333, 0.1273], ["C", 0.0, 0.3333, 0.1273], ["Si", 0.1667, 0.6667, 0.1697], ["Si", 0.3333, 0.0, 0.1697], ["Si", 0.1667, 0.1667, 0.1697], ["Si", 0.3333, 0.5, 0.1697], ["Si", 0.5, 0.8333, 0.1697], ["Si", 0.5, 0.3333, 0.1697], ["Si", 0.6667, 0.6667, 0.1697], ["Si", 0.8333, 0.0, 0.1697], ["Si", 0.6667, 0.1667, 0.1697], ["Si", 0.8333, 0.5, 0.1697], ["Si", 0.0, 0.8333, 0.1697], ["Si", 0.0, 0.3333, 0.1697], ["C", 1.0, 0.5, 0.1837], ["C", 0.1667, 0.8333, 0.1837], ["C", 0.0, 0.0, 0.1837], ["C", 0.1667, 0.3333, 0.1837], ["C", 0.3333, 0.6667, 0.1837], ["C", 0.3333, 0.1667, 0.1837], ["C", 0.5, 0.5, 0.1837], ["C", 0.6667, 0.8333, 0.1837], ["C", 0.5, 1.0, 0.1837], ["C", 0.6667, 0.3333, 0.1837], ["C", 0.8333, 0.6667, 0.1837], ["C", 0.8333, 0.1667, 0.1837], ["Si", 1.0, 0.5, 0.2262], ["Si", 0.1667, 0.8333, 0.2262], ["Si", 0.0, 0.0, 0.2262], ["Si", 0.1667, 0.3333, 0.2262], ["Si", 0.3333, 0.6667, 0.2262], ["Si", 0.3333, 0.1667, 0.2262], ["Si", 0.5, 0.5, 0.2262], ["Si", 0.6667, 0.8333, 0.2262], ["Si", 0.5, 1.0, 0.2262], ["Si", 0.6667, 0.3333, 0.2262], ["Si", 0.8333, 0.6667, 0.2262], ["Si", 0.8333, 0.1667, 0.2262], ["C", 0.1667, 0.6667, 0.2404], ["C", 0.3333, 0.0, 0.2404], ["C", 0.1667, 0.1667, 0.2404], ["C", 0.3333, 0.5, 0.2404], ["C", 0.5, 0.8333, 0.2404], ["C", 0.5, 0.3333, 0.2404], ["C", 0.6667, 0.6667, 0.2404], ["C", 0.8333, 0.0, 0.2404], ["C", 0.6667, 0.1667, 0.2404], ["C", 0.8333, 0.5, 0.2404], ["C", 0.0, 0.8333, 0.2404], ["C", 0.0, 0.3333, 0.2404], ["H", 0.1667, 0.6667, 0.2644], ["H", 0.3333, 0.0, 0.2644], ["H", 0.1667, 0.1667, 0.2644], ["H", 0.3333, 0.5, 0.2644], ["H", 0.5, 0.8333, 0.2644], ["H", 0.5, 0.3333, 0.2644], ["H", 0.6667, 0.6667, 0.2644], ["H", 0.8333, 0.0, 0.2644], ["H", 0.6667, 0.1667, 0.2644], ["H", 0.8333, 0.5, 0.2644], ["H", 0.0, 0.8333, 0.2644], ["H", 0.0, 0.3333, 0.2644], ["O", 0.3396, 0.6921, 0.9627], ["O", 0.2611, 0.3351, 0.7618], ["Dy", 0.635, 0.645, 0.9338], ["Al", 0.9796, 0.3416, 0.676], ["O", 0.0611, 0.4331, 0.7596], ["O", 0.0022, 0.1345, 0.7781], ["Dy", 0.7142, 0.9516, 0.7783], ["Dy", 0.7732, 0.4942, 0.6903], ["Al", 0.194, 0.841, 0.8968], ["Al", 0.4435, 0.6067, 0.8007], ["Al", 0.3428, 0.3285, 0.9473], ["O", 0.0636, 0.2272, 0.8508], ["Dy", 0.3435, 0.0769, 0.6902], ["O", 0.4623, 0.7091, 0.706], ["O", 0.0394, 0.529, 0.9637], ["O", 0.6386, 0.8213, 0.9627], ["O", 0.8142, 0.6381, 0.962], ["O", 0.0625, 0.6694, 0.9129], ["O", 0.1669, 0.8299, 0.965], ["O", 0.3347, 0.839, 0.9182], ["O", 0.5337, 0.7413, 0.9083], ["Al", 0.8403, 0.1504, 0.9253], ["O", 0.3111, 0.1713, 0.6516], ["O", 0.9463, 0.0805, 0.9077], ["Al", 0.0201, 0.9813, 0.7894], ["Al", 0.3627, 0.2735, 0.7438], ["Al", 0.7207, 0.7245, 0.8208], ["O", 0.9958, 0.9838, 0.9624], ["O", 0.3249, 0.8689, 0.7089], ["O", 0.6625, 0.3184, 0.8538], ["O", 0.1703, 0.4662, 0.6977], ["O", 0.8377, 0.3322, 0.698], ["O", 0.1899, 0.3232, 0.962], ["Al", 0.4927, 0.8828, 0.7178], ["Dy", 0.8702, 0.2843, 0.8565], ["Al", 0.6684, 0.1785, 0.6771], ["O", 0.4975, 0.5259, 0.6541], ["O", 0.3455, 0.6777, 0.6506], ["O", 0.5427, 0.3616, 0.7602], ["Al", 0.8215, 0.6702, 0.8791], ["Dy", 0.1836, 0.6766, 0.6831], ["Al", 0.6404, 0.5543, 0.7621], ["O", 0.7014, 0.5052, 0.9002], ["O", 0.6558, 0.8284, 0.6538], ["O", 0.3994, 0.2335, 0.8582], ["O", 0.3887, 0.348, 0.9094], ["O", 0.5638, 0.226, 0.7032], ["O", 0.0428, 0.8825, 0.7607], ["Dy", 0.1952, 0.1851, 0.8803], ["Dy", 0.7092, 0.8984, 0.8806], ["O", 0.1404, 0.9766, 0.9038], ["O", 0.5808, 0.7691, 0.8139], ["Al", 0.9696, 0.243, 0.7494], ["O", 0.8346, 0.6672, 0.6517], ["O", 0.0059, 0.2071, 0.7088], ["O", 0.5189, 0.1777, 0.9065], ["O", 0.8307, 0.1742, 0.6539], ["Dy", 0.2813, 0.9352, 0.7762], ["Dy", 0.833, 0.9886, 0.6896], ["O", 0.977, 0.9673, 0.6509], ["Al", 0.0954, 0.552, 0.7927], ["O", 0.6579, 0.3135, 0.9623], ["O", 0.1244, 0.3053, 0.6531], ["O", 0.1532, 0.9853, 0.8139], ["Dy", 0.1532, 0.327, 0.8086], ["Dy", 0.2987, 0.534, 0.742], ["Al", 0.4943, 0.6777, 0.6687], ["O", 0.0117, 0.4213, 0.82], ["O", 0.0099, 0.4918, 0.6517], ["O", 0.6625, 0.0124, 0.9165], ["Dy", 0.5976, 0.1776, 0.7496], ["Dy", 0.5296, 0.342, 0.8169], ["O", 0.6957, 0.5731, 0.8001], ["O", 0.4747, 0.1153, 0.8025], ["O", 0.3609, 0.1781, 0.9625], ["O", 0.5128, 0.6118, 0.7633], ["Al", 0.9858, 0.9504, 0.9247], ["O", 0.3899, 0.4428, 0.8193], ["O", 0.8781, 0.3102, 0.9052], ["O", 0.1574, 0.8407, 0.6522], ["O", 0.7675, 0.6219, 0.7334], ["O", 0.683, 0.3323, 0.6518], ["O", 0.2613, 0.8809, 0.859], ["O", 0.9803, 0.9049, 0.7018], ["O", 0.3269, 0.2972, 0.7063], ["Al", 0.19, 0.7028, 0.9446], ["O", 0.4995, 0.9287, 0.7568], ["O", 0.3396, 0.1002, 0.7429], ["O", 0.7878, 0.894, 0.7382], ["O", 0.79, 0.1747, 0.7612], ["Al", 0.5057, 0.8565, 0.9352], ["O", 0.8401, 0.7962, 0.9078], ["Dy", 0.862, 0.4763, 0.9323], ["Al", 0.1129, 0.8185, 0.8334], ["Al", 0.5082, 0.1541, 0.945], ["O", 0.8476, 0.1851, 0.9631], ["O", 0.8529, 0.8859, 0.8062], ["Al", 0.5411, 0.3326, 0.8873], ["O", 0.6943, 0.0607, 0.8508], ["O", 0.5023, 0.0027, 0.9635], ["O", 0.9903, 0.6734, 0.6959], ["O", 0.4868, 0.4796, 0.965], ["O", 0.1261, 0.725, 0.801], ["O", 0.2794, 0.5925, 0.7903], ["O", 0.5083, 0.0393, 0.6536], ["Al", 0.1872, 0.3066, 0.6899], ["Al", 0.9906, 0.8129, 0.6703], ["O", 0.6491, 0.0291, 0.7025], ["Dy", 0.4943, 0.0719, 0.8552], ["Al", 0.9013, 0.8124, 0.7349], ["O", 0.9635, 0.7173, 0.8552], ["O", 0.698, 0.6963, 0.8586]]}, "definitions": "The barrier for holes is the channel's valence edge less the insulator's, and that for electrons is the insulator's conduction edge less the channel's. By our own rule, the glass's valence edge passes over one filled level for every 20 anions, which in oxides usually puts it 0.2 to 0.7 eV under the highest, and with nitrogen can put it further. Its conduction edge passes over up to as many empty levels that are spread over fewer than ten atoms.", "run_times": ["r²SCAN and HSE06 on the channel's crystal in our DFT code (8 atoms): 8 s on 16 vCPUs (Intel Xeon).", "melt, quench and vibrations of the glass with PET-MAD, 6 runs (110 atoms): 1,160 to 1,350 s each on 4 vCPUs (Intel Xeon).", "r²SCAN relaxation of the glass in our DFT code, 6 runs (110 atoms): 170 to 516 s each on 16 vCPUs (Intel Xeon).", "levels of the glass in our DFT code, once with HSE06 and twice with dielectric-dependent PBE0, 6 runs (110 atoms): 285 to 752 s each on 16 vCPUs (Intel Xeon).", "melt and quench of the insulator on the channel with PET-MAD, 10 runs (280 atoms): 725 to 2,323 s each on 16 vCPUs (AMD EPYC, Intel Xeon).", "r²SCAN relaxation of the stack in our DFT code, 10 runs (376 atoms): 175 to 543 s each on 16 vCPUs (Intel Xeon)."]}